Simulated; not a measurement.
{"formula": "Ca2NiPd3Sn4", "space_group": "P-4m2", "property": "optical response and colour of a metal", "method": {"name": "r²SCAN", "program": "dft", "known_error": "In our tests on 21 metals, its reflectance near 633 nm missed the measured one by 4 percentage points in the median, but by 19 to 28 in copper, TiN and AuAl₂, and in an earlier test by 38 in VN."}, "notes": ["The spectrum is that of independent particles, without local fields or spin–orbit coupling. The free electrons' damping isn't calculated, but taken as 0.1 eV. The transitions between bands are smeared by 0.1 eV, and their lifetimes, which would smooth peaks and dips, are left out.", "A reflectance is a flat surface's at normal incidence, and the colour is that of its mirror reflection in daylight. They and ε are means over polarisations. The film is free-standing and has that mean ε, and the sunlight is AM1.5G. The sphere is far smaller than the wavelength, and a value for a range is a mean over photon energy.", "The lowest plasmon is taken as the first energy at which ε₁ rises through zero with an ε₂ under 2, or under 5 if that zero is sharp. The strongest peak of energy loss can lie far higher. Over 8 eV ε₁ often grazes zero, so the plasmon can be many eV wide, and another zero could have counted. Its energy hasn't been tested against measurement."], "values": {"unscreened_plasma_energy_of_free_electrons_eV": 5.03, "least_unscreened_plasma_energy_over_polarisations_eV": 3.29, "polarisation_of_plasmon_and_onset": "across c", "lowest_plasmon_eV": 12.68, "interband_onset_eV": null, "reflectance_percent": {"450 nm": 49, "550 nm": 59, "633 nm": 66, "650 nm": 68}, "permittivity_at_633_nm": {"ε1": -9.3, "ε2": 10}, "interband_ε2": {"0.5 eV": 50, "0.75 eV": 58, "1 eV": 32, "1.25 eV": 25, "1.5 eV": 18, "2 eV": 9.6, "3 eV": 4.8, "5 eV": 7.4}, "plasmonic_quality_−ε1/ε2_at_633_nm": 0.9, "colour_CIELAB": {"L*": 82, "a*": -1, "b*": 11, "C*": 11}, "sunlight_absorbed_by_an_opaque_piece_percent": 33, "daylight_through_a_10_nm_film_percent": 40, "width_of_hyperbolic_range_eV": 0.0, "absorption_of_a_small_sphere_in_water_um2_per_um3": {"400 to 700 nm": 34, "700 to 1350 nm": 4.6}, "mean_interband_ε2_from_800_to_2500_nm": 38}, "structure": {"cell": {"a": 4.473, "c": 10.876}, "sites": [["Ca", "2g", 0, 0.5, 0.2395], ["Ni", "1a", 0, 0, 0], ["Pd", "1b", 0.5, 0.5, 0], ["Pd", "2g", 0, 0.5, 0.6389], ["Sn", "1c", 0.5, 0.5, 0.5], ["Sn", "1d", 0, 0, 0.5], ["Sn", "2g", 0, 0.5, 0.8802]], "relaxed_in": "r²SCAN", "starting_structure": "a calculated one from the Alexandria database"}, "ground_state": {"method": "r²SCAN", "program": "dft", "energy_above_hull_meV_per_atom": 47, "magnetic_order": "none"}, "notes_on_the_results": {"notes": ["The free electrons' plasma energy is 5.03 eV (5.7 across c and 3.3 along c). The plasmon is given for light polarised across c, where the crystal conducts best. That polarisation's ε₁ first rises through zero at 3.33 eV, but with an ε₂ of 5.2 that is too damped to count as a plasmon. The lowest zero that is sharp, or has little loss, is the plasmon at 12.68 eV. By axis, the lowest plasmons are: none under 8 eV (a zero at 3.33 eV is too damped) across c and 2.97 eV (a zero at 0.45 eV is too damped) along c.", "Up to 8 eV, the mean ε₂ of the transitions between bands has a local peak of 7.4 at 5.0 eV. For light polarised across c, the ε₂ of the transitions between bands is already over 1 at 0.3 eV, the lowest energy that is looked at, so no onset is given. A clear window, in which it stays under 1 just above the plasmon, is looked for only where the plasmon lies under 5 eV.", "At 633 nm, depending on the polarisation, it reflects 69% across c and 62% along c, a contrast of 7 points.", "Between 0.5 and 5 eV, a small sphere of it in water absorbs with its most prominent peak at 2.87 eV, where its cross-section for each volume is 54 μm² per μm³ and ε is −2.7 + 5.5i for the polarisation that absorbs most. The sphere's plasmon needs ε₁ near −3.5 and a small ε₂.", "From 3.83 eV to 5.03 eV, ε₁ is negative for one polarisation and positive for another, and that is the widest of several such stretches. But to count as hyperbolic it has to be larger in size than ε₂ in both, and no such range is 0.05 eV wide. Within that stretch it comes nearest at 4.69 eV, where ε is 0.85 + 6.9i across c and −0.91 + 7.4i along c."]}, "run_times": {"this_property": ["r²SCAN single point with independent-particle optics (10 atoms, 294 k-points, 147-point k-mesh for the optics, 170 bands, k·p interpolation between the k-points): 66 s on 4 vCPUs (AMD EPYC)."]}}